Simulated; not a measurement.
{"material": "amorphous SiO₂/largely crystalline HfO₂ with an oxide layer of 75% Li and 25% Y", "family": "dipole layers between amorphous silica and largely crystalline hafnia", "design": {"dopant": "Y", "codopant": "Li", "share": 75}, "added_cations_1e14_per_cm2": {"Li": 5.44, "Y": 1.81}, "method": "Learned potentials made this structure. NEP89 quenched the two films, and PET-MAD relaxed them, and then, with every mass set to 25 u, melted the middle of the stack at 5000 K, held it at 3200 K for 4.5 ps, cooled it to 1400 K in 9 ps and then to 100 K, and relaxed it. r²SCAN at 500 eV (PAW, Γ point, dipole correction) then relaxed it for up to 12 steps, towards 0.12 eV/Å. Atoms tagged 0 stayed where the potentials put them, and those tagged 2 moved as one body. The undoped stacks' and crystalline oxides' values were calculated beforehand in the DFT code, with the same PAW files. A threshold shift is the vacuum step of a blank, which is the same stack with a layer of HfO₂, less this stack's.", "check_against_measurements": "This method missed its check: for six elements, differences between mean shifts were 0.32 V off, where 0.25 was allowed and predicting no change gives 0.44. That supports a large change's direction, and not its size. The other quantities are unchecked. No measured shift was compared for Li. Measured with Y alone, in other stacks: −0.14 V for 0.1 nm of its oxide, and −0.22 V for 0.7 nm (Zheng et al., IEEE Transactions on Electron Devices, 2022).", "limits": "There is no silicon channel, gate metal or fixed charge, and the layer was put at the interface by hand. The potentials have no explicit long-range electrostatics. PET-MAD's energies favour large dipoles more than r²SCAN's do, so it probably exaggerates differences between layers. The slab's free faces can set its gap. The melt's height is fixed by an assumed volume for each oxide, which the added thickness mostly repeats.", "note": "This is one small glass. Its step scatters from glass to glass by 0.6 to 1.2 V, depending on the layer, so only the mean of many is a prediction. A state's shares are as the DFT code divides it among the atoms, and another division would give other shares.", "zero_of_the_shifts": "The blank only adds HfO₂ to HfO₂, which should shift nothing, yet its vacuum step lies 0.26 ± 0.05 V from that of the stack with no layer, for an unknown cause. So the zero of these shifts is unsure by about that much, and those from the blank were mostly more negative than the measured ones.", "threshold_shift_of_all_cells_V": {"mean": -0.751, "standard_error": 0.082, "cells": 127, "mean_from_the_stack_with_no_layer": -0.49}, "r2SCAN": {"vacuum_step_hafnia_less_silica_eV": 0.417, "slab_gap_eV": 4.059, "highest_filled_state_shares": {"Si": 0.0, "O": 0.95, "Hf": 0.05, "Y": 0.0, "Li": 0.0}, "lowest_empty_state_shares": {"Si": 0.27, "O": 0.69, "Hf": 0.01, "Y": 0.0, "Li": 0.03}, "threshold_shift_V": -1.789, "largest_force_left_eV_per_angstrom": 0.095, "dopants": {"Li": {"effective_coordination_number": 3.0, "oxygen_bond_angstrom": 1.944, "share_of_its_oxygens_on_Si": 0.44, "share_of_its_oxygens_on_Hf": 0.67}, "Y": {"effective_coordination_number": 5.05, "oxygen_bond_angstrom": 2.271, "share_of_its_oxygens_on_Si": 0.58, "share_of_its_oxygens_on_Hf": 0.67}}, "Si_O_Si_bridges": 41, "oxygens_on_one_Si": 14, "O_O_bonds": 0}, "structure_from_the_learned_potentials": {"cell_angstrom": [10.5, 10.5, 28.0], "elements": "Si Si Si O Si O Si O O O O Si Si Si Si O O Si O Si Si O O Si O Si O O Si O O Si O Si O Si Si O Si Si Si O O O O O O O O Si O O O O Si O O O O O O O O O O O O O O O O O O Hf Hf O O O O O O O O O Hf O O O O O O O O Hf O O O Hf O Hf O O Hf O Hf Hf Hf O O O Hf O O Hf Hf O O Hf O O Hf Hf O O O Hf Hf O O Hf Hf O Hf O O O O Hf Hf O O Hf O O O Y Li Li Li Li O Y O O O Li O Li", "tags": "10111100011101110101110110100110100001000111000001010100100100000101011121111211211122212221211122121122112222222211222211212111121121211212122111111111111111", "positions_angstrom": [[3.947, 5.362, 11.065], [4.583, 10.281, 6.312], [7.207, 7.695, 10.664], [9.308, 9.825, 12.73], [8.062, 10.264, 13.688], [8.236, 3.803, 10.309], [7.96, 3.932, 8.698], [3.571, 0.845, 5.554], [2.392, 4.998, 7.816], [3.377, 1.491, 14.949], [5.92, 7.082, 9.803], [7.828, 7.208, 13.654], [2.43, 1.911, 6.071], [1.869, 4.643, 14.728], [5.088, 3.222, 10.537], [3.228, 0.532, 10.051], [4.439, 0.126, 7.915], [2.37, 2.09, 13.807], [9.932, 1.533, 7.57], [8.02, 2.318, 11.108], [0.159, 9.258, 12.022], [3.516, 9.433, 12.241], [4.771, 2.489, 9.093], [2.684, 0.152, 11.537], [7.14, 7.086, 12.185], [3.667, 1.329, 8.717], [3.198, 6.188, 9.869], [2.744, 3.464, 5.643], [8.448, 7.494, 6.869], [7.652, 8.753, 14.365], [3.117, 1.384, 12.5], [3.612, 7.319, 6.599], [3.806, 6.267, 12.366], [7.721, 10.218, 6.131], [0.664, 5.128, 5.95], [2.115, 6.365, 8.648], [6.062, 6.389, 8.338], [6.323, 2.33, 11.151], [2.249, 4.91, 6.191], [8.604, 1.15, 8.424], [9.87, 1.815, 5.967], [0.878, 1.613, 14.151], [10.284, 8.488, 10.643], [8.484, 6.69, 10.191], [9.361, 3.34, 5.629], [0.924, 1.578, 5.502], [7.606, 2.42, 8.239], [9.434, 7.773, 8.147], [8.337, 8.736, 5.828], [9.876, 7.329, 9.617], [4.711, 6.505, 7.477], [3.586, 3.71, 11.072], [7.852, 10.403, 7.743], [1.078, 8.382, 13.029], [9.651, 4.77, 6.373], [9.295, 4.494, 7.945], [0.67, 6.389, 9.372], [6.132, 10.405, 5.785], [3.072, 6.178, 5.543], [2.012, 6.254, 14.497], [4.128, 8.732, 6.013], [7.008, 7.414, 7.563], [8.808, 6.131, 6.038], [6.715, 4.896, 8.327], [2.352, 7.602, 7.609], [6.734, 6.44, 14.552], [8.712, 0.802, 5.387], [1.098, 10.485, 11.492], [2.51, 1.845, 7.698], [8.684, 1.188, 10.068], [7.17, 9.237, 10.522], [8.736, 2.394, 12.52], [8.45, 1.42, 22.539], [1.358, 6.468, 18.701], [9.534, 2.766, 14.503], [4.984, 9.868, 16.506], [5.305, 6.52, 16.652], [8.42, 3.171, 20.585], [0.301, 4.306, 14.8], [2.479, 3.684, 13.545], [0.765, 8.406, 22.613], [2.247, 0.104, 17.535], [2.779, 6.887, 17.22], [10.081, 5.123, 19.023], [4.574, 4.909, 21.069], [8.453, 8.413, 22.549], [8.417, 10.16, 20.593], [2.292, 4.77, 18.569], [5.694, 3.162, 20.773], [3.204, 1.413, 22.551], [8.423, 6.671, 20.584], [4.917, 1.55, 18.914], [0.45, 6.665, 20.784], [3.879, 5.22, 17.374], [2.382, 8.843, 15.332], [7.376, 9.521, 17.211], [3.205, 8.404, 22.539], [7.164, 6.662, 22.166], [9.975, 1.099, 18.833], [9.83, 4.917, 21.07], [5.465, 3.724, 16.759], [9.351, 6.881, 13.826], [7.158, 3.166, 22.165], [3.171, 6.642, 20.591], [5.901, 10.343, 18.358], [0.645, 9.962, 18.533], [9.83, 8.412, 21.082], [3.164, 10.166, 20.594], [3.165, 3.153, 20.586], [3.203, 4.9, 22.545], [9.83, 1.414, 21.078], [0.763, 1.415, 22.608], [0.76, 4.915, 22.603], [7.161, 10.164, 22.173], [6.28, 8.136, 15.953], [7.928, 3.904, 14.9], [0.442, 3.164, 20.787], [1.915, 10.16, 22.183], [6.014, 8.41, 22.597], [0.443, 10.162, 20.799], [6.263, 3.218, 18.63], [6.949, 5.057, 16.084], [6.009, 4.913, 22.595], [0.033, 6.689, 17.161], [8.45, 4.921, 22.536], [8.85, 6.606, 18.369], [3.08, 7.755, 13.554], [7.271, 1.524, 18.019], [2.833, 4.204, 15.977], [1.913, 6.656, 22.176], [3.242, 8.88, 17.295], [9.63, 2.409, 16.486], [4.573, 1.414, 21.075], [1.909, 8.434, 18.885], [6.011, 1.419, 22.598], [7.698, 4.608, 17.975], [7.847, 6.913, 16.71], [4.581, 8.408, 21.073], [8.836, 0.687, 16.998], [5.689, 10.163, 20.789], [4.752, 8.744, 18.816], [1.914, 3.16, 22.174], [5.696, 6.659, 20.774], [4.946, 4.745, 19.025], [6.646, 0.303, 13.2], [0.314, 7.695, 15.239], [1.548, 0.3, 15.696], [7.401, 5.207, 11.373], [9.452, 3.56, 17.995], [5.611, 9.696, 9.776], [5.55, 4.817, 10.717], [4.703, 0.007, 13.988], [10.31, 9.766, 16.694], [9.759, 8.326, 19.021], [4.84, 8.355, 14.383], [1.855, 3.184, 19.263], [8.604, 0.719, 14.888], [3.983, 2.665, 16.148]]}, "structure_after_r2SCAN": {"cell_angstrom": [10.5, 10.5, 28.0], "elements": "Si Si Si O Si O Si O O O O Si Si Si Si O O Si O Si Si O O Si O Si O O Si O O Si O Si O Si Si O Si Si Si O O O O O O O O Si O O O O Si O O O O O O O O O O O O O O O O O O Hf Hf O O O O O O O O O Hf O O O O O O O O Hf O O O Hf O Hf O O Hf O Hf Hf Hf O O O Hf O O Hf Hf O O Hf O O Hf Hf O O O Hf Hf O O Hf Hf O Hf O O O O Hf Hf O O Hf O O O Y Li Li Li Li O Y O O O Li O Li", "tags": "10111100011101110101110110100110100001000111000001010100100100000101011121111211211122212221211122121122112222222211222211212111121121211212122111111111111111", "positions_angstrom": [[3.893, 5.328, 11.079], [4.583, 10.281, 6.312], [7.195, 7.659, 10.608], [9.139, 9.756, 12.68], [7.881, 10.149, 13.645], [8.213, 3.769, 10.304], [7.96, 3.932, 8.698], [3.571, 0.845, 5.554], [2.392, 4.998, 7.816], [3.147, 1.36, 14.915], [5.894, 7.054, 9.79], [7.674, 7.123, 13.637], [2.43, 1.911, 6.071], [1.646, 4.542, 14.661], [5.052, 3.213, 10.549], [3.116, 0.554, 10.012], [4.439, 0.126, 7.915], [2.164, 1.99, 13.769], [9.932, 1.533, 7.57], [7.965, 2.287, 11.095], [0.024, 9.233, 12.01], [3.322, 9.364, 12.196], [4.771, 2.489, 9.093], [2.551, 0.107, 11.477], [7.067, 7.098, 12.128], [3.667, 1.329, 8.717], [3.188, 6.176, 9.866], [2.744, 3.464, 5.643], [8.448, 7.494, 6.869], [7.491, 8.651, 14.348], [2.956, 1.325, 12.466], [3.612, 7.319, 6.599], [3.687, 6.192, 12.386], [7.721, 10.218, 6.131], [0.664, 5.128, 5.95], [2.115, 6.365, 8.648], [6.062, 6.389, 8.338], [6.281, 2.301, 11.129], [2.249, 4.91, 6.191], [8.604, 1.15, 8.424], [9.87, 1.815, 5.967], [0.676, 1.498, 14.105], [10.22, 8.419, 10.642], [8.453, 6.597, 10.153], [9.361, 3.34, 5.629], [0.924, 1.578, 5.502], [7.606, 2.42, 8.239], [9.434, 7.773, 8.147], [8.337, 8.736, 5.828], [9.843, 7.27, 9.614], [4.711, 6.505, 7.477], [3.538, 3.675, 11.05], [7.852, 10.403, 7.743], [0.906, 8.351, 13.031], [9.651, 4.77, 6.373], [9.295, 4.494, 7.945], [0.656, 6.363, 9.339], [6.132, 10.405, 5.785], [3.072, 6.178, 5.543], [1.807, 6.146, 14.421], [4.128, 8.732, 6.013], [7.008, 7.414, 7.563], [8.808, 6.131, 6.038], [6.715, 4.896, 8.327], [2.352, 7.602, 7.609], [6.551, 6.316, 14.453], [8.712, 0.802, 5.387], [0.956, 10.446, 11.427], [2.51, 1.845, 7.698], [8.642, 1.155, 10.053], [7.325, 9.172, 10.344], [8.651, 2.328, 12.505], [8.145, 1.218, 22.463], [1.084, 6.272, 18.647], [9.344, 2.665, 14.51], [4.742, 9.7, 16.482], [5.012, 6.356, 16.491], [8.114, 2.969, 20.509], [0.079, 4.213, 14.758], [2.251, 3.583, 13.476], [0.46, 8.204, 22.537], [1.995, -0.066, 17.513], [2.506, 6.724, 17.18], [9.805, 4.925, 18.948], [4.269, 4.707, 20.993], [8.148, 8.211, 22.473], [8.112, 9.958, 20.517], [2.035, 4.589, 18.5], [5.389, 2.96, 20.697], [2.899, 1.211, 22.475], [8.118, 6.469, 20.507], [4.656, 1.355, 18.831], [0.144, 6.463, 20.708], [3.619, 5.068, 17.302], [2.204, 8.698, 15.308], [7.14, 9.36, 17.157], [2.9, 8.202, 22.463], [6.858, 6.46, 22.089], [9.693, 0.9, 18.771], [9.525, 4.715, 20.994], [5.194, 3.548, 16.69], [9.19, 6.766, 13.793], [6.853, 2.964, 22.089], [2.866, 6.44, 20.515], [5.678, 10.164, 18.326], [0.381, 9.772, 18.482], [9.525, 8.21, 21.006], [2.859, 9.964, 20.518], [2.86, 2.951, 20.509], [2.898, 4.698, 22.469], [9.525, 1.212, 21.001], [0.458, 1.213, 22.531], [0.455, 4.713, 22.527], [6.856, 9.962, 22.097], [6.032, 7.993, 15.893], [7.689, 3.758, 14.84], [0.137, 2.962, 20.711], [1.61, 9.958, 22.106], [5.709, 8.208, 22.521], [0.138, 9.96, 20.723], [5.987, 3.038, 18.558], [6.668, 4.894, 16.006], [5.704, 4.711, 22.518], [-0.245, 6.511, 17.093], [8.145, 4.719, 22.46], [8.58, 6.412, 18.293], [2.883, 7.685, 13.532], [7.01, 1.358, 17.934], [2.585, 4.059, 15.907], [1.608, 6.454, 22.1], [3.001, 8.716, 17.288], [9.414, 2.26, 16.469], [4.268, 1.212, 20.999], [1.629, 8.246, 18.837], [5.706, 1.217, 22.522], [7.425, 4.419, 17.881], [7.536, 6.742, 16.672], [4.276, 8.206, 20.996], [8.595, 0.525, 16.945], [5.384, 9.961, 20.712], [4.516, 8.538, 18.754], [1.609, 2.958, 22.098], [5.39, 6.457, 20.698], [4.687, 4.578, 18.949], [6.477, 0.173, 13.113], [0.118, 7.584, 15.24], [1.403, 0.181, 15.659], [7.391, 5.19, 11.394], [9.16, 3.377, 17.966], [6.27, 9.984, 9.191], [5.512, 4.801, 10.752], [4.53, -0.07, 13.938], [10.067, 9.579, 16.63], [9.48, 8.128, 18.95], [4.663, 8.285, 14.295], [1.53, 3.009, 19.188], [8.389, 0.608, 14.844], [3.664, 2.456, 16.222]]}, "run_times": ["melt and quench of 2 cells with the learned potential PET-MAD, 64 runs (158 atoms): 1,985 to 5,179 s each on 4 vCPUs (AMD EPYC, Intel Xeon).", "r²SCAN relaxation, 127 runs (158 atoms): 90 to 595 s each on 16 vCPUs (AMD EPYC, Intel Xeon).", "HSE06 single point, 4 runs (158 atoms): 403 to 1,016 s each on 16 vCPUs (AMD EPYC, Intel Xeon)."]}